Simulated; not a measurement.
{"material": "amorphous SiO₂/largely crystalline HfO₂ with an oxide layer of 75% Ca and 25% Nb", "family": "dipole layers between amorphous silica and largely crystalline hafnia", "design": {"dopant": "Nb", "codopant": "Ca", "share": 75}, "added_cations_1e14_per_cm2": {"Ca": 5.44, "Nb": 1.81}, "method": "Learned potentials made this structure. NEP89 quenched the two films, and PET-MAD relaxed them, and then, with every mass set to 25 u, melted the middle of the stack at 5000 K, held it at 3200 K for 4.5 ps, cooled it to 1400 K in 9 ps and then to 100 K, and relaxed it. r²SCAN at 500 eV (PAW, Γ point, dipole correction) then relaxed it for up to 12 steps, towards 0.12 eV/Å. Atoms tagged 0 stayed where the potentials put them, and those tagged 2 moved as one body. The undoped stacks' and crystalline oxides' values were calculated beforehand in the DFT code, with the same PAW files. A threshold shift is the vacuum step of a blank, which is the same stack with a layer of HfO₂, less this stack's.", "check_against_measurements": "This method missed its check: for six elements, differences between mean shifts were 0.32 V off, where 0.25 was allowed and predicting no change gives 0.44. That supports a large change's direction, and not its size. The other quantities are unchecked. No measured shift was compared for Ca. No measured shift was compared for Nb.", "limits": "There is no silicon channel, gate metal or fixed charge, and the layer was put at the interface by hand. The potentials have no explicit long-range electrostatics. PET-MAD's energies favour large dipoles more than r²SCAN's do, so it probably exaggerates differences between layers. The slab's free faces can set its gap. The melt's height is fixed by an assumed volume for each oxide, which the added thickness mostly repeats.", "note": "This is one small glass. Its step scatters from glass to glass by 0.6 to 1.2 V, depending on the layer, so only the mean of many is a prediction. A state's shares are as the DFT code divides it among the atoms, and another division would give other shares.", "zero_of_the_shifts": "The blank only adds HfO₂ to HfO₂, which should shift nothing, yet its vacuum step lies 0.26 ± 0.05 V from that of the stack with no layer, for an unknown cause. So the zero of these shifts is unsure by about that much, and those from the blank were mostly more negative than the measured ones.", "threshold_shift_of_all_cells_V": {"mean": -0.777, "standard_error": 0.077, "cells": 128, "mean_from_the_stack_with_no_layer": -0.513}, "r2SCAN": {"vacuum_step_hafnia_less_silica_eV": -0.807, "slab_gap_eV": 3.992, "highest_filled_state_shares": {"O": 0.96, "Si": 0.02, "Hf": 0.01, "Ca": 0.01, "Nb": 0.0}, "lowest_empty_state_shares": {"O": 0.39, "Si": 0.01, "Hf": 0.09, "Ca": 0.02, "Nb": 0.49}, "threshold_shift_V": -0.459, "largest_force_left_eV_per_angstrom": 0.081, "dopants": {"Ca": {"effective_coordination_number": 4.68, "oxygen_bond_angstrom": 2.328, "share_of_its_oxygens_on_Si": 0.65, "share_of_its_oxygens_on_Hf": 0.39}, "Nb": {"effective_coordination_number": 4.22, "oxygen_bond_angstrom": 1.899, "share_of_its_oxygens_on_Si": 0.22, "share_of_its_oxygens_on_Hf": 0.56}}, "Si_O_Si_bridges": 41, "oxygens_on_one_Si": 14, "O_O_bonds": 0}, "structure_from_the_learned_potentials": {"cell_angstrom": [10.5, 10.5, 29.0], "elements": "O O Si O O O O O O Si Si O Si Si Si O O O Si O O O Si O O O Si Si O O Si O O O Si O Si O O Si O O O O O Si O Si O Si Si O O Si Si Si O O O O O Si O O O O Si Si O O O O Hf O O Hf Hf O O Hf O O O Hf O O O O O O O O O Hf O O O Hf Hf O O Hf O Hf O O Hf O Hf O Hf O O O Hf O Hf Hf O O O O O Hf Hf O Hf Hf Hf Hf O O O O O O Hf O O O O Hf O O O O O Ca O Ca O Nb O Ca O Nb O O O Ca Ca Ca O", "tags": "0111101110000010111110111110000101101110001000100110001101101110110101012112212111112221121122221122211112222121211112222211211211111122112222221111111111111111111", "positions_angstrom": [[4.499, 5.243, 8.105], [1.877, 2.521, 9.832], [5.448, 4.57, 14.703], [9.359, 8.93, 11.895], [3.695, 7.682, 17.949], [5.368, 9.921, 7.934], [8.341, 7.378, 13.812], [9.148, 0.432, 10.222], [2.224, 5.518, 12.233], [0.792, 3.009, 8.755], [7.914, 2.068, 6.481], [8.447, 5.785, 8.614], [2.76, 0.124, 5.741], [0.438, 2.083, 5.97], [7.964, 6.758, 9.826], [2.792, 8.955, 5.327], [4.239, 4.527, 13.581], [8.471, 8.325, 9.528], [1.986, 7.056, 12.704], [2.265, 8.18, 11.546], [0.35, 7.177, 13.021], [0.823, 3.657, 5.586], [9.27, 7.406, 12.522], [3.006, 7.427, 13.885], [6.119, 1.182, 9.908], [7.924, 2.478, 11.3], [1.7, 1.985, 11.36], [3.788, 9.513, 8.128], [1.086, 4.467, 8.036], [6.609, 2.054, 5.476], [2.963, 7.455, 6.158], [6.319, 6.466, 9.898], [4.731, 3.863, 5.85], [5.387, 2.724, 11.905], [5.292, 5.162, 9.59], [4.02, 1.155, 5.322], [3.454, 4.411, 12.166], [0.575, 9.25, 9.879], [8.704, 6.456, 11.273], [8.201, 5.135, 7.157], [9.337, 1.757, 5.728], [6.716, 5.608, 6.588], [0.083, 2.124, 11.823], [8.079, 3.522, 7.185], [2.84, 0.066, 7.36], [6.01, 0.874, 8.35], [6.27, 3.852, 9.621], [5.057, 2.26, 6.008], [9.622, 5.495, 6.387], [9.347, 1.971, 10.701], [6.349, 2.613, 10.68], [3.342, 8.028, 7.635], [1.396, 0.926, 5.28], [5.08, 5.308, 6.576], [2.024, 9.477, 10.626], [0.417, 5.432, 16.31], [7.493, 1.018, 7.671], [1.999, 0.396, 11.46], [1.72, 4.468, 16.488], [1.676, 6.366, 6.175], [4.228, 4.981, 10.812], [5.298, 10.38, 15.214], [9.839, 2.952, 9.509], [4.261, 6.503, 5.777], [3.324, 9.588, 9.675], [5.062, 3.823, 16.101], [0.707, 5.04, 6.524], [9.501, 9.35, 10.331], [0.707, 1.94, 7.552], [7.206, 2.457, 17.912], [5.08, 1.998, 7.621], [5.376, 9.028, 16.107], [9.008, 4.689, 22.181], [5.514, 10.223, 20.019], [5.331, 2.293, 19.509], [3.756, 2.102, 23.286], [7.256, 2.103, 23.288], [0.168, 8.156, 18.234], [5.505, 6.051, 23.661], [2.032, 8.981, 18.399], [2.033, 10.175, 20.109], [5.491, 7.501, 19.73], [7.249, 5.015, 17.892], [8.826, 8.97, 18.415], [0.252, 8.826, 21.905], [9.009, 3.247, 23.71], [3.756, 8.825, 21.902], [2.137, 2.285, 19.994], [7.179, 10.348, 18.044], [3.76, 6.103, 21.702], [3.828, 4.975, 18.138], [1.191, 1.392, 15.19], [7.25, 8.824, 21.903], [9.0, 9.938, 22.188], [7.254, 6.105, 21.702], [9.001, 0.803, 23.66], [3.236, 2.158, 17.674], [0.167, 6.491, 19.611], [5.504, 9.941, 22.191], [7.26, 3.575, 21.894], [2.005, 3.244, 23.704], [0.343, 1.308, 19.657], [8.89, 2.214, 19.781], [5.577, 3.79, 18.04], [8.962, 4.946, 20.017], [0.256, 6.105, 21.701], [5.508, 4.691, 22.179], [5.504, 0.806, 23.667], [0.253, 7.348, 23.291], [7.261, 7.746, 17.952], [3.754, 7.349, 23.291], [1.998, 7.464, 19.82], [9.0, 8.493, 23.715], [9.077, 10.24, 19.958], [8.913, 3.652, 18.333], [1.921, 5.006, 19.966], [7.211, 6.322, 19.555], [0.254, 2.102, 23.285], [2.004, 6.049, 23.657], [3.758, 3.573, 21.892], [2.004, 0.802, 23.658], [0.252, 0.854, 21.701], [5.594, 4.952, 19.977], [7.11, 1.165, 19.587], [7.25, 7.349, 23.292], [0.313, 3.003, 18.484], [2.151, 3.716, 18.367], [2.004, 9.936, 22.186], [5.457, 8.926, 18.201], [3.762, 6.368, 19.604], [2.626, 2.982, 12.209], [8.906, 7.482, 19.902], [9.277, 2.439, 16.582], [2.026, 9.381, 16.297], [3.762, 0.854, 21.703], [2.004, 8.492, 23.714], [3.708, 1.065, 19.595], [3.787, 10.216, 18.097], [7.251, 0.855, 21.704], [0.256, 3.574, 21.89], [5.501, 8.496, 23.72], [2.008, 4.688, 22.179], [9.004, 6.051, 23.659], [5.507, 3.249, 23.706], [6.893, 4.05, 14.245], [1.009, 0.403, 17.988], [8.611, 1.123, 14.448], [6.631, 1.821, 13.482], [9.178, 9.831, 16.511], [10.156, 2.809, 14.452], [6.324, 1.055, 15.728], [2.352, 0.76, 16.383], [5.532, 6.171, 15.081], [7.818, 5.913, 15.443], [9.804, 4.864, 15.309], [8.2, 0.969, 16.231], [10.204, 5.466, 17.833], [5.693, 10.065, 13.691], [0.988, 6.865, 15.931], [5.326, 7.881, 13.647], [3.272, 6.442, 15.969], [0.221, 8.739, 15.13], [3.871, 0.652, 15.27]]}, "structure_after_r2SCAN": {"cell_angstrom": [10.5, 10.5, 29.0], "elements": "O O Si O O O O O O Si Si O Si Si Si O O O Si O O O Si O O O Si Si O O Si O O O Si O Si O O Si O O O O O Si O Si O Si Si O O Si Si Si O O O O O Si O O O O Si Si O O O O Hf O O Hf Hf O O Hf O O O Hf O O O O O O O O O Hf O O O Hf Hf O O Hf O Hf O O Hf O Hf O Hf O O O Hf O Hf Hf O O O O O Hf Hf O Hf Hf Hf Hf O O O O O O Hf O O O O Hf O O O O O Ca O Ca O Nb O Ca O Nb O O O Ca Ca Ca O", "tags": "0111101110000010111110111110000101101110001000100110001101101110110101012112212111112221121122221122211112222121211112222211211211111122112222221111111111111111111", "positions_angstrom": [[4.499, 5.243, 8.105], [1.86, 2.486, 9.826], [5.356, 4.514, 14.655], [9.335, 8.898, 11.884], [3.408, 7.554, 17.776], [5.368, 9.921, 7.934], [8.414, 7.4, 13.868], [9.143, 0.419, 10.215], [2.182, 5.457, 12.094], [0.792, 3.009, 8.755], [7.914, 2.068, 6.481], [8.447, 5.785, 8.614], [2.76, 0.124, 5.741], [0.438, 2.083, 5.97], [7.937, 6.772, 9.801], [2.792, 8.955, 5.327], [4.192, 4.542, 13.493], [8.471, 8.323, 9.51], [1.929, 6.968, 12.631], [2.277, 8.152, 11.545], [0.3, 7.07, 12.906], [0.823, 3.657, 5.586], [9.226, 7.37, 12.5], [2.879, 7.266, 13.877], [6.109, 1.208, 9.9], [7.908, 2.491, 11.264], [1.674, 1.951, 11.359], [3.788, 9.513, 8.128], [1.086, 4.467, 8.036], [6.609, 2.054, 5.476], [2.963, 7.455, 6.158], [6.296, 6.504, 9.836], [4.731, 3.863, 5.85], [5.333, 2.799, 11.808], [5.3, 5.185, 9.563], [4.02, 1.155, 5.322], [3.439, 4.376, 12.075], [0.57, 9.215, 9.88], [8.593, 6.446, 11.28], [8.201, 5.135, 7.157], [9.337, 1.757, 5.728], [6.716, 5.608, 6.588], [0.055, 2.109, 11.802], [8.079, 3.522, 7.185], [2.84, 0.066, 7.36], [6.01, 0.874, 8.35], [6.302, 3.892, 9.573], [5.057, 2.26, 6.008], [9.622, 5.495, 6.387], [9.331, 1.965, 10.676], [6.352, 2.659, 10.633], [3.342, 8.028, 7.635], [1.396, 0.926, 5.28], [5.08, 5.308, 6.576], [2.018, 9.448, 10.63], [0.198, 5.325, 16.187], [7.493, 1.018, 7.671], [1.96, 0.362, 11.464], [1.441, 4.296, 16.388], [1.676, 6.366, 6.175], [4.223, 5.002, 10.755], [5.003, 10.346, 15.084], [9.829, 2.949, 9.488], [4.261, 6.503, 5.777], [3.315, 9.586, 9.672], [4.771, 3.808, 15.998], [0.707, 5.04, 6.524], [9.498, 9.337, 10.327], [0.707, 1.94, 7.552], [6.901, 2.335, 17.795], [5.08, 1.998, 7.621], [5.099, 8.975, 15.946], [8.692, 4.558, 22.027], [5.199, 10.08, 19.857], [5.02, 2.154, 19.393], [3.441, 1.971, 23.133], [6.941, 1.972, 23.135], [-0.164, 8.047, 18.064], [5.19, 5.92, 23.508], [1.718, 8.856, 18.186], [1.724, 10.029, 19.94], [5.184, 7.377, 19.578], [6.952, 4.892, 17.77], [8.498, 8.857, 18.269], [-0.063, 8.695, 21.751], [8.693, 3.116, 23.557], [3.44, 8.694, 21.748], [1.831, 2.153, 19.872], [6.87, 10.234, 17.887], [3.444, 5.972, 21.549], [3.517, 4.844, 18.037], [0.92, 1.432, 15.065], [6.935, 8.693, 21.75], [8.685, 9.807, 22.034], [6.938, 5.974, 21.549], [8.686, 0.672, 23.507], [2.963, 2.043, 17.564], [-0.156, 6.383, 19.457], [5.188, 9.81, 22.037], [6.945, 3.444, 21.741], [1.69, 3.114, 23.551], [0.036, 1.185, 19.518], [8.578, 2.087, 19.652], [5.28, 3.666, 17.952], [8.666, 4.838, 19.871], [-0.059, 5.975, 21.548], [5.193, 4.56, 22.026], [5.189, 0.675, 23.514], [-0.063, 7.217, 23.137], [6.958, 7.61, 17.775], [3.439, 7.218, 23.137], [1.679, 7.348, 19.625], [8.684, 8.362, 23.562], [8.752, 10.12, 19.808], [8.606, 3.525, 18.215], [1.601, 4.896, 19.832], [6.904, 6.206, 19.41], [-0.061, 1.971, 23.131], [1.688, 5.918, 23.504], [3.443, 3.442, 21.739], [1.689, 0.672, 23.504], [-0.064, 0.723, 21.548], [5.298, 4.821, 19.831], [6.802, 1.031, 19.448], [6.935, 7.218, 23.138], [0.004, 2.893, 18.375], [1.849, 3.577, 18.276], [1.688, 9.806, 22.032], [5.14, 8.802, 18.046], [3.438, 6.267, 19.46], [2.631, 2.938, 12.177], [8.585, 7.374, 19.754], [8.967, 2.38, 16.44], [1.707, 9.344, 16.111], [3.446, 0.723, 21.55], [1.688, 8.361, 23.56], [3.396, 0.915, 19.447], [3.478, 10.088, 17.929], [6.936, 0.724, 21.551], [-0.059, 3.444, 21.737], [5.186, 8.365, 23.566], [1.692, 4.558, 22.026], [8.689, 5.92, 23.506], [5.191, 3.118, 23.552], [6.79, 3.914, 14.277], [0.719, 0.318, 17.841], [8.329, 1.003, 14.332], [6.38, 1.727, 13.399], [8.897, 9.748, 16.402], [9.816, 2.774, 14.314], [6.035, 1.004, 15.62], [2.048, 0.709, 16.228], [5.471, 6.108, 15.031], [7.685, 5.909, 15.473], [9.627, 4.844, 15.106], [7.914, 0.878, 16.113], [9.882, 5.358, 17.662], [5.417, 10.035, 13.566], [0.86, 6.743, 15.904], [5.066, 7.844, 13.682], [3.096, 6.117, 15.883], [-0.087, 8.556, 15.055], [3.58, 0.609, 15.124]]}, "run_times": ["melt and quench of 2 cells with the learned potential PET-MAD, 64 runs (163 atoms): 3,437 to 7,328 s each on 4 vCPUs (AMD EPYC).", "r²SCAN relaxation, 128 runs (163 atoms): 124 to 927 s each on 16 vCPUs (AMD EPYC, Intel Xeon).", "HSE06 single point, 4 runs (163 atoms): 582 to 1,084 s each on 16 vCPUs (AMD EPYC, Intel Xeon)."]}